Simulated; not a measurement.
{"formula": "Rb2Li2NpTe4", "space_group": "C2/m", "property": "orbital make-up of the electronic states", "method": {"name": "r²SCAN+rVV10, with Löwdin's projections of the states", "program": "our DFT code", "known_error": "In our tests on 61 crystals, our DFT code and VASP agreed within 0.05 eV on a centre and 1 point on a share nine times in ten, but another choice of orbitals often changes a share by 10 to 60% of itself, and typically moves a centre by 0.1 eV, or by 0.3 for an early metal's d and 0.7 for a metal's p."}, "notes": ["Our DFT code projects the states on free atoms' orbitals, made orthogonal by Löwdin's method, and our own script averages over energy, so counts and shares are approximate.", "A shell's centre is the mean energy of the middle 80% of its filled states, over all its element's atoms, and its marks are the means around their 10% and 90% points. Its count includes its share of the bonds, so a formally empty shell has one too.", "Energies are from the valence-band top, and states are counted down to −12 eV, or −17 for Rb 4p, Np 6d, Te 5s and Te 5p. A shell may have gaps between its marks, so its centre is a mean and needn't be a level. Weight in a distant band can pull a mark far out, and the centre too.", "In reality the 5f states of Np are much changed by spin–orbit coupling and by correlation, which are left out, so their figures are only a rough guide.", "The shares of the highest filled and the lowest empty state are means over any states that are degenerate with them. Those within 0.3 eV can differ, since a flatter band nearby can outweigh that state.", "The rest of the states lies in shells that aren't named, such as most elements' outer s, or in no orbital, as between the atoms. Most metals' empty p shells aren't projected on, so their neighbours' counts and shares take in part of that weight.", "The d shell of Np is wide enough to take in part of the neighbours' states, so its weight in the filled states can be too high.", "These states are calculated without spin–orbit coupling, which would split Rb 4p and Te 5p.", "The remaining notes are on the crystal's structure and ground state.", "A partly filled 5f shell has several states in r²SCAN, and a calculation can end in one that is up to 0.1 eV per atom above the lowest, with another gap and another ranking of the magnetic orders.", "The ground state's moments on neptunium are the spins alone, without the orbital moments that spin–orbit coupling brings. The real moments on neptunium, and their order, may be quite different, or they may vanish.", "With moments on an open 5f shell, the gap in r²SCAN+rVV10 was typically one to two thirds of HSE06's in our tests, both without spin–orbit coupling, which may narrow them.", "With spin–orbit coupling a gap in r²SCAN+rVV10 is usually too narrow, so it needn't be nearer the real one than the gap without.", "r²SCAN+rVV10 can choose the wrong magnetic order, or give one to a crystal that really has none."], "structure": {"cell": {"a": 16.539, "b": 4.556, "c": 8.437, "beta": 109.84}, "sites": [["Rb", "4i", 0.1368, 0, 0.5648], ["Li", "4i", 0.3178, 0, 0.0123], ["Np", "2a", 0, 0, 0], ["Te", "4i", 0.1946, 0, 0.1765], ["Te", "4i", 0.4845, 0, 0.2359]], "relaxed_in": "r²SCAN+rVV10", "starting_structure": "a calculated one from the Alexandria database"}, "values": {"filled_shells": {"Rb 4p": {"electrons_per_atom": 6.0, "centre_eV": -10.85, "lower_mark_eV": -11.0, "upper_mark_eV": -10.5}, "Np 6d": {"electrons_per_atom": 2.3, "centre_eV": null, "lower_mark_eV": null, "upper_mark_eV": -0.9}, "Np 5f": {"electrons_per_atom": 4.0, "centre_eV": -0.81, "lower_mark_eV": -1.4, "upper_mark_eV": -0.3}, "Te 5s": {"electrons_per_atom": 1.7, "centre_eV": -9.66, "lower_mark_eV": -10.3, "upper_mark_eV": -9.2}, "Te 5p": {"electrons_per_atom": 4.8, "centre_eV": -1.25, "lower_mark_eV": -2.4, "upper_mark_eV": -0.3}}, "shares_within_0.3_eV_of_the_valence_band_top_percent": {"Te 5p": 78, "Np 5f": 18, "Np 6d": 1, "the rest": 2}, "shares_within_0.3_eV_of_the_conduction_band_bottom_percent": {"Np 5f": 78, "Te 5p": 18, "Np 6d": 2, "Te 5s": 1, "the rest": 3}, "shares_of_the_highest_filled_state_percent": {"Te 5p": 77, "Np 5f": 21, "the rest": 2}, "shares_of_the_lowest_empty_state_percent": {"Np 5f": 80, "Te 5p": 15, "Te 5s": 1, "the rest": 4}}, "ground_state": {"method": "r²SCAN+rVV10", "program": "our DFT code", "energy_above_hull_meV_per_atom": 2, "magnetic_order": "antiferromagnetic"}, "notes_on_the_results": {"notes": ["Part of Np 6d lies far down, among the s bands, which pull its lower mark down to −9.7 eV, and can pull its centre too, which comes out at −2.63 eV, so neither is given as a value.", "The highest energy at which Rb 4p holds most of the states is −10.71 eV, and the next band begins 0.30 eV above that."]}, "run_times": {"this_property": ["Our DFT code, r²SCAN+rVV10 single point with density of states (18 atoms, 4×4×4 k-mesh, 392-point k-mesh for the density of states, spin-polarised): 20 min on 16 vCPUs (Intel Xeon)."]}}